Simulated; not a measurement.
{"step": "Al(CH3)2Cl* → Al(CH3)Cl* + CH3*", "covered_by": "(Cp)*, 6 in the cell, or 3.7 a nm²", "abbreviations": {"Cp": "cyclopentadienyl, C5H5"}, "face": "NiAl(110)", "about": "Part of a network of reactions for the thermal atomic layer deposition of NiAl on itself. The slab was cut from the crystal at rev-vdW-DF2's lattice (a = 2.881 Å), and is 6.2 Å thick, with its lowest 50% of atoms held and Al and Ni outermost. In rev-vdW-DF2 it had the lowest surface energy of 8 endings of 5 low-index faces that aren't polar, each in its smallest cell, at chemical potentials midway between those of the film's equilibria with its two neighbouring solids. In rev-vdW-DF2's tests of this slab with Cl, CO and an adatom, a finer k-mesh than the energies' moved an energy of adsorption by up to 0.02 eV (1.2%), a wider cell (where the site was the same) by 0.01 eV (1.1%), and more held layers by 0.04 eV (2.9%), where the percentages are of those energies' mean size.", "method": "Plane-wave PAW DFT in our DFT code. rev-vdW-DF2 made the structures and vibrations, from starts that learned potentials proposed, and r²SCAN+rVV10, optB88-vdW and RPBE are single points on those structures. optB88-vdW is close kin to rev-vdW-DF2, so their agreement shows little. RPBE has no dispersion, so it binds large fragments too weakly, to the slab and to each other. A star marks what is adsorbed. Energies are electronic, with no zero-point energy unless they say so. PET-MAD ran with D3 dispersion. The slab is Al56Ni56, with its lowest 56 atoms held, in a cell of 1.64 nm² by 25 Å, with a dipole correction. Its k-mesh is 2×2 shifted for structures and 3×3 for energies, which are extrapolated from a Gaussian smearing of 0.2 eV. Each energy had a search for lower electronic states. rev-vdW-DF2's also tested for a magnet, and the other methods have spin only where it found one. In a bond or a structure the slab's atoms are marked (s) and the layer's (l), and z is from the slab's highest atom under the layer alone. Atoms count as bonded within 1.22 times the sum of their covalent radii plus 0.1 Å, and hollows of different stacking aren't told apart. Wavenumbers are with the slab held still, so by the reduced mass the stretch of a bond to one of its atoms is too low, by up to about half where that atom is much the lighter. The layer is held still too, so the stretch of a heavy atom's bond to one of its light atoms can be several times too low. The layer's copies are spectators, and whatever the equation names is added to them. Every structure has that same count, which stay whole on the slab but are arranged anew, and its energy is taken against the layer alone, as its own search arranged it, which needn't be the lowest way. What is added can squeeze the spectators into the rest of a small cell, which can cost more than on a wide face at this coverage. Only a metal atom that is added, bare or in a complex, may bond to spectators, and not if one of its ligands is their like. Any other bond to one counts as another species, and so as another step. Whether such a layer would form, or last at a process's temperature, isn't tested here. Each reactant and product is at its lowest found, in a cell of its own with the whole layer. But Al(CH3)2Cl* was sought by landing the free molecule, so a lower form may lie behind a barrier. A path may pass through such a form, and the values still count from the given one.", "the_layer_alone_in_rev-vdW-DF2": {"copies_by_their_bonds": {"C to 1 Al (×2); C to 1 Ni": 3, "C to 1 Al; C to 1 Ni": 2, "C to 1 Al (×2); C to 1 Al and 1 Ni": 1}}, "search": "The learned potential PET-MAD began 18 scans and 40 guesses with the bonds half made, tried tops in 96 further arrangements of the spectators, and refined the lowest. DFT tried 2 of its lowest paths, and a lower one may exist. Moves between sites, of the spectators too, are taken to be faster than the step.", "known_errors": ["Against 15 barriers of small molecules on Ru, Rh, Ir and NiAl, derived from measurements (three are those of functionals that match molecular beams, one of them RPBE), the mean absolute error was 0.41 eV (46% of the mean size) in rev-vdW-DF2, 0.50 (55%) in r²SCAN+rVV10, 0.35 (39%) in optB88-vdW and 0.16 (18%) in RPBE. On average rev-vdW-DF2 put the 7 from the gas 0.56 eV (77%) too low, the 5 splittings on the surface 0.29 eV (31%) too low and the 3 recombinations 0.28 eV (22%) too high. In rev-vdW-DF2, 29 differences between them of over 0.2 eV (0.87 on average) were 58% off, and 86% had the right sign. So rev-vdW-DF2 missed our pass mark (0.2 eV and 25%, with differences under 50% off and 85% right in sign). RPBE met it. Trends between faces are barely tested. No measured case had a halogen, a precursor or a large ligand, or was on Mo or a silicide.", "In all 26 whole reactions that were checked against tabulated enthalpies (of metal halides, carbonyls and RuO₄), all four methods put the way from the gaseous precursor to the film too far uphill, by a mean 1.6 to 1.9 eV a molecule (47% to 57% of the mean size). Their spread doesn't show this error, and how it's shared among the steps is unknown.", "That check is of clean faces. Among spectators only two values were checked, water's binding among O on Ru and CO's barrier to burning among O on Rh (with 0.44 of a layer, against the measured 0.5), and the mean absolute error was 0.18 eV (20% of the mean size) in rev-vdW-DF2, 0.33 (37%) in r²SCAN+rVV10, 0.18 (21%) in optB88-vdW and 0.27 (30%) in RPBE. These are too few for a pass.", "A lower arrangement may exist. A fragment that is no step's reactant has seldom had such a start.", "Of 161 random states and tops on covered faces, a search twice as long from another seed found one lower by over 0.1 eV for 29 (18%), by 1.12 eV at most, and only a higher one for 25. It found one for 1 of the 2 that had none.", "In 14 random cases with no spin in the narrower cells, VASP's r²SCAN+rVV10 gave the saddles' heights over their two ends within 0.008 eV of this program's on average (1.0% of their mean size), and 0.04 eV at worst."], "outcome": "The top is a saddle that was converged on DFT's forces, with a negative curvature along its mode. DFT relaxations from its two sides gave the structures before and after it. Those could stop at 0.05 eV/Å, so either may be a shelf and no true minimum.", "top_above_the_reactants_eV": {"covered": {"rev-vdW-DF2": 0.99, "r²SCAN+rVV10": 1.09, "optB88-vdW": 0.94, "RPBE": 1.62, "range": "0.68 eV, 59% of their mean size (0.15 eV without RPBE)"}, "clean": {"rev-vdW-DF2": 0.27, "r²SCAN+rVV10": 0.26, "optB88-vdW": 0.29, "RPBE": 0.32}}, "top_above_the_free_molecule_eV": {"covered": {"rev-vdW-DF2": 0.27, "r²SCAN+rVV10": 0.28, "optB88-vdW": 0.08, "RPBE": 1.69, "range": "1.61 eV, 278% of their mean size (0.20 eV without RPBE)", "signs": "agree"}, "clean": {"rev-vdW-DF2": -0.89, "r²SCAN+rVV10": -1.02, "optB88-vdW": -0.92, "RPBE": 0.06}}, "rise_of_the_top_from_the_clean_face_eV": {"rev-vdW-DF2": 1.16, "r²SCAN+rVV10": 1.3, "optB88-vdW": 1.0, "RPBE": 1.63, "range": "0.63 eV, 50% of their mean size (0.30 eV without RPBE)", "signs": "agree"}, "entrance": "PET-MAD pressed the molecule through the layer onto the slab and lifted it off in several ways, and DFT relaxed only the highest point of the lowest one or two, with the height of its centre held and springs that keep its bonds from stretching far, which can raise it. A point whose layer then moved by over 0.8 Å is passed over, so the easiest way in may be lower. It lay 2.6 Å from the slab, and at -0.09 eV against the free molecule in rev-vdW-DF2. So no clear barrier over the gas was seen, but the potential may hide one further in. The layer moved by up to 0.7 Å in that relaxation, so a point further in may lie higher.", "rates": {"about": "By transition-state theory, at kT/h over the highest in free energy of the top and the two sides, with no tunnelling, diffusion or count of equivalent paths. Where two fragments meet, a constant is per site, and is to be multiplied by both coverages. The adsorbate's atoms vibrate harmonically on a rigid slab, with imaginary modes and those under 50 cm⁻¹ raised to that, which understates the entropy of what is loosely bound. They leave out the layer's own vibrations and the entropy of its arrangements. The products apart have no energy here, so no rise to them is counted.", "°C": [200, 300, 400], "forward": {"rev-vdW-DF2_zero_point_change_to_the_top_eV": 0.01, "rev-vdW-DF2_prefactor_over_the_top_at_300_°C_per_s": "6.2e+10", "log10_rate_constant_per_s": {"rev-vdW-DF2": [0.2, 2.0, 3.3], "r²SCAN+rVV10": [-0.9, 1.1, 2.5], "optB88-vdW": [0.7, 2.4, 3.7], "RPBE": [-6.5, -3.5, -1.4], "range": [7.2, 5.9, 5.1], "range_without_RPBE": [1.6, 1.3, 1.2]}}, "from_the_gas": {"about": "Of an ideal gas that is trapped at every collision, and then either leaves or takes this step, on 15 sites a nm². It assumes a free way to where the path begins, which may be a ready hole in the layer, so the real chance may be orders of magnitude lower.", "collisions_per_site_and_s_at_10_Pa": [8400.0, 7600.0, 7000.0], "log10_chance_per_collision_if_the_way_in_is_free": {"rev-vdW-DF2": [-10.4, -9.7, -9.1], "r²SCAN+rVV10": [-10.5, -9.8, -9.2], "optB88-vdW": [-8.3, -8.0, -7.7], "RPBE": [-25.5, -22.1, -19.8], "range": [17.2, 14.1, 12.1], "range_without_RPBE": [2.2, 1.8, 1.5]}}}, "in_rev-vdW-DF2": {"apart": {"Al(CH3)2Cl*": "it lies clear of the slab; Al to a spectator's C", "CH3*": "C to 1 Al"}, "along_the_path": {"before": {"eV_against_the_top_on_the_structures_mesh": -0.05, "parting_Al1–C6_Å": 2.19, "bonded": "Al to 1 Al and 1 Ni; C to 1 Al"}, "top": {"eV_against_the_top_on_the_structures_mesh": 0.0, "parting_Al1–C6_Å": 2.64, "bonded": "Al to 1 Al and 1 Ni; C to 1 Al"}, "after": {"eV_against_the_top_on_the_structures_mesh": -0.24, "parting_Al1–C6_Å": 3.71, "bonded": "Al to 1 Ni; C to 1 Al and 1 Ni; Al to a spectator's C"}}, "at_the_top": {"bonds_to_the_slab_Å": {"Al1–Ni(s)": [2.35], "Al1–Al(s)": [2.88], "C6–Al(s)": [2.06]}, "own_bonds_Å": {"Al1–C2": 1.98, "Al1–Cl10": 2.21}, "bader_charge_e": -0.19, "bader_charges_e": {"Al1": 2.04, "C2": -0.69, "C6": -0.75, "Cl10": -0.82}, "work_function_eV": {"the_layer_alone": 3.99, "with_it": 4.5}, "wavenumbers_cm-1": "94i 83 97 108 136 145 194 227 256 286 376 406 424 533 606 616 656 690 1153 1170 1370 1386 1399 1416 2875 2923 2942 2996 3043 3051", "to_the_nearest_spectators_Å": ["H7–H(l) 1.93", "H3–H(l) 2.18", "H9–H(l) 2.24"], "structure_Å": "Al1 0.00 0.00 2.09; C2 1.44 -0.25 3.42; H3 2.31 -0.78 2.99; H4 1.03 -0.88 4.22; H5 1.80 0.68 3.86; C6 0.14 -2.64 2.04; H7 0.01 -3.73 1.92; H8 -0.59 -2.33 2.81; H9 1.16 -2.54 2.44; Cl10 -1.85 0.16 3.27; Al(s) 0.00 -2.05 0.07; Ni(s) -0.04 0.45 -0.22; H(l) -1.68 -4.48 2.46; H(l) 4.25 -0.05 3.67; H(l) 3.24 -3.35 2.40"}}, "notes": ["Al(CH3)2Cl* is bound differently on the clean face (Al to 1 Al and 1 Ni; Cl to 1 Al), so the two faces' values are of unlike states.", "Some of the clean face's values are from a cell of another width."], "run_times": ["a search for a fragment's layers with the learned potential PET-MAD (212 atoms): 7,617 s on 16 vCPUs (AMD EPYC).", "anneals by molecular dynamics, and relaxations with a learned potential, and not DFT (172 atoms): 111 s on one shared H100.", "relaxations with a learned potential, and not DFT (172 atoms): 2 s on one shared H100.", "rev-vdW-DF2 relaxation of a slab in our DFT code, 4 runs (172 atoms): 369 to 647 s each on 16 vCPUs (AMD EPYC).", "rev-vdW-DF2 single point on a slab in our DFT code, with a search for lower electronic states, 3 runs (172 to 182 atoms): 143 to 488 s each on 16 vCPUs (AMD EPYC, Intel Xeon).", "a search for a fragment's poses with the learned potential PET-MAD (122 atoms): 1,490 s on 16 vCPUs (Intel Xeon).", "a search for a step's saddles with the learned potential PET-MAD, 2 runs (122 to 182 atoms): 750 to 4,861 s each on 16 vCPUs (AMD EPYC).", "a search for a fragment's poses among spectators with the learned potential PET-MAD (182 atoms): 2,717 s on 16 vCPUs (AMD EPYC).", "rev-vdW-DF2 search for a saddle and its ends in our DFT code, with the learned potential PET-MAD choosing the steps (182 atoms): 1,233 s on 16 vCPUs (AMD EPYC).", "r²SCAN+rVV10 single point on a slab in our DFT code, with a search for lower electronic states, 2 runs (172 to 182 atoms): 277 to 398 s each on 16 vCPUs (AMD EPYC, Intel Xeon).", "optB88-vdW single point on a slab in our DFT code, with a search for lower electronic states, 2 runs (172 to 182 atoms): 95 to 347 s each on 16 vCPUs (AMD EPYC, Intel Xeon).", "RPBE single point on a slab in our DFT code, with a search for lower electronic states, 2 runs (172 to 182 atoms): 63 to 90 s each on 16 vCPUs (AMD EPYC).", "rev-vdW-DF2 force constants of an adsorbate by finite differences in our DFT code, 2 runs (182 atoms): 878 to 2,727 s each on 16 vCPUs (AMD EPYC, Intel Xeon)."]}